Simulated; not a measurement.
{"formula": "Sc3GaS6", "space_group": "Cmc2_1", "property": "relaxed structure and formation energy", "method": {"name": "r²SCAN", "program": "dft", "known_error": "On compounds other than oxides and halides in our tests, it missed measured formation enthalpies by 0.06 eV per atom and volumes by 1.6% on average. Its competing phases and elements may have used one too. Put on one zero, their energies agreed within 0.13 meV per atom in nine of ten, but about one magnetic run in fifty ended in another state."}, "notes": ["A learned potential took the relaxation's first steps, and DFT finished it. No distortion of lower symmetry was looked for, except any that an order of spins or orbitals brings, so the crystal may be unstable against one.", "The hull is built from a list of measured and predicted phases of these elements, in the same method. Most of those were relaxed by a learned potential and then loosely by DFT, which in a few left the potential's cell as it was.", "In our tests the cohesive energies of 22 transition metals missed by 0.4 eV per atom on average, and a compound carries its elements' errors in proportion.", "A label such as Sc1 counts that element's sites, in the structure's order.", "The formation energy is relative to hcp Sc (ferromagnetic in r²SCAN, unlike the real metal; the moments lower that metal by about 40 meV per Sc atom), α-Ga and orthorhombic S₈.", "Our list of phases has no other structure of this formula, so none was compared.", "The gap in r²SCAN is typically 20 to 30% too narrow, by our tests."], "values": {"formation_energy_eV_per_atom": -1.776, "energy_above_hull_meV_per_atom": 75, "cohesive_energy_eV_per_atom": 5.04, "band_gap_eV": 1.86, "gap_is_direct": true, "least_direct_gap_eV": 1.86, "density_g_per_cm3": 3.31, "volume_Å3_per_atom": 19.93, "magnetic_order": "none", "dimensions_of_bonding": 3, "is_polar": true, "nearest_neighbours_Å": {"Ga–S": 2.25, "Sc–S": 2.54}, "neighbours": {"Sc1 and Sc2": "7 S at 2.54 to 2.90 Å", "Ga": "4 S (1 at 2.25, 2 at 2.27 and 1 at 2.30 Å) [GaS₄ tetrahedron, angles 98 to 120°]", "S1 and S4": "1 Ga at 2.25 to 2.27 Å and 3 Sc at 2.59 to 2.90 Å", "S2": "1 Ga at 2.30 Å and 4 Sc (2 at 2.80 and 2 at 2.81 Å)", "S3": "4 Sc (1 at 2.54, 2 at 2.59 and 1 at 2.65 Å)"}, "shortest_distances_of_other_pairs_Å": {"Sc–Ga": 3.44, "Sc–Sc": 3.76}, "lowest_mixture_of_other_formulas": [{"formula": "Sc2S3", "space_group": "Fddd", "share_of_atoms": 0.75, "formation_energy_eV_per_atom": -2.197, "structure_is_from": "the Materials Project"}, {"formula": "Ga2S3", "space_group": "Cc", "share_of_atoms": 0.25, "formation_energy_eV_per_atom": -0.813, "structure_is_from": "the Materials Project"}], "energy_above_that_mixture_meV_per_atom": 75}, "structure": {"cell": {"a": 10.172, "b": 12.707, "c": 6.168}, "sites": [["Sc", "4a", 0, 0.0947, 0], ["Sc", "8b", 0.185, 0.4024, 0.0979], ["Ga", "4a", 0, 0.2957, 0.6268], ["S", "4a", 0, 0.2833, 0.2634], ["S", "4a", 0, 0.4599, 0.7831], ["S", "8b", 0.1636, 0.0345, 0.2971], ["S", "8b", 0.1691, 0.2259, 0.819]], "relaxed_in": "r²SCAN", "before_relaxation": {"source": "a calculated one from the Alexandria database", "space_group": "Cmc2_1", "cell": {"a": 10.188, "b": 12.741, "c": 6.191}, "sites": [["Sc", "4a", 0, 0.0944, 0], ["Sc", "8b", 0.185, 0.4027, 0.0987], ["Ga", "4a", 0, 0.2959, 0.6266], ["S", "4a", 0, 0.2827, 0.2613], ["S", "4a", 0, 0.4612, 0.7835], ["S", "8b", 0.1635, 0.0342, 0.2974], ["S", "8b", 0.1698, 0.2262, 0.8215]]}}, "notes_on_the_results": {"notes": ["Through its 7 S, Sc1 shares edges with 8 Sc and 1 Ga, and corners with 2 Sc and 1 Ga. Through its 7 S, Sc2 shares a face with 1 Sc, edges with 5 Sc and 1 Ga, and corners with 5 Sc and 3 Ga. Through its 4 S, Ga shares edges with 3 Sc, and corners with 7 Sc.", "The relaxed crystal is itself among the listed phases, one built by analogy with a form of Y₃GaS₆.", "No moments survive from a start with parallel spins.", "The band gap is direct, at the zone-boundary point k = (0, 1, 0). Here k is in the reciprocal axes of the conventional cell."]}, "run_times": {"relaxation_and_ground_state": ["The learned potential PET-MAD, first guess at the structure, which DFT may not use (20 atoms): 10 s on 4 vCPUs (Intel Xeon).", "r²SCAN single point, 2 runs (20 atoms): 33 s (90 k-points) and 37 s (24 k-points, spin-polarised) on 4 vCPUs (AMD EPYC).", "r²SCAN relaxation (20 atoms, 24 k-points, 4 steps): 24 s on 4 vCPUs (AMD EPYC).", "r²SCAN single point with band energies (20 atoms, 24 k-points, bands at 35 k-points): 14 s on 16 vCPUs (AMD EPYC).", "r²SCAN single point with band energies (20 atoms, 24 k-points, bands at 14 k-points): 31 s on 4 vCPUs (AMD EPYC).", "Together these used 13 vCPU-minutes."]}}